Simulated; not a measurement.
{"formula": "Mg5Ga", "space_group": "Amm2", "property": "relaxed structure and formation energy", "method": {"name": "r²SCAN", "program": "dft", "known_error": "On alloys and other crystals with few anions or none in our tests, it missed measured formation enthalpies by 0.05 eV per atom and volumes by 1.5% on average. Its competing phases and elements may have used any of our builds. Put on one zero, their energies agreed within 0.13 meV per atom in nine of ten, but about one magnetic run in fifty ended in another state."}, "notes": ["A learned potential took the relaxation's first steps, and DFT finished it. No distortion of lower symmetry was looked for, except any that an order of spins or orbitals brings, so the crystal may be unstable against one.", "The hull is built from a list of measured and predicted phases of these elements, in the same method. Most of those were relaxed by a learned potential and then loosely by DFT, which in a few left the potential's cell as it was.", "The states at the Fermi level are averaged over about 0.1 eV.", "A label such as Mg1 counts that element's sites, in the structure's order.", "The formation energy is relative to hcp Mg and α-Ga.", "The relaxed crystal is itself among the listed phases, one from the Materials Project."], "caution": "Some of these results are doubtful; see the notes after them.", "values": {"formation_energy_eV_per_atom": -0.03, "energy_above_hull_meV_per_atom": 53, "cohesive_energy_eV_per_atom": 1.93, "band_gap_eV": 0.0, "states_at_fermi_level_per_eV_per_atom": 0.37, "unenhanced_sommerfeld_coefficient_mJ_per_K2_per_mol_of_atoms": 0.87, "density_g_per_cm3": 2.5, "volume_Å3_per_atom": 21.14, "magnetic_order": "none", "dimensions_of_bonding": 3, "is_polar": true, "nearest_neighbours_Å": {"Mg–Ga": 2.99, "Mg–Mg": 3.02}, "neighbours": {"Mg1": "8 Mg at 3.02 to 3.18 Å and 4 Ga at 3.08 Å [anticuboctahedron]", "Mg2": "12 Mg at 3.10 to 3.18 Å [anticuboctahedron]", "Mg3": "10 Mg at 3.02 to 3.18 Å and 2 Ga at 3.07 Å [anticuboctahedron]", "Mg4": "2 Ga at 2.99 Å and 10 Mg at 3.07 to 3.26 Å [anticuboctahedron]", "Mg5": "2 Ga at 3.02 Å and 10 Mg at 3.07 to 3.26 Å [anticuboctahedron]", "Ga": "10 Mg at 2.99 to 3.08 Å and 2 Ga at 3.18 Å [anticuboctahedron]"}, "lowest_mixture_of_other_formulas": [{"formula": "Mg5Ga2", "space_group": "Ibam", "share_of_atoms": 0.583, "formation_energy_eV_per_atom": -0.142, "structure_is_from": "the Materials Project"}, {"formula": "Mg", "share_of_atoms": 0.417}], "energy_above_that_mixture_meV_per_atom": 53}, "structure": {"cell": {"a": 5.022, "b": 3.177, "c": 15.904}, "sites": [["Mg", "2a", 0, 0, 0], ["Mg", "2a", 0, 0, 0.3283], ["Mg", "2a", 0, 0, 0.6611], ["Mg", "2b", 0.5, 0, 0.2098], ["Mg", "2b", 0.5, 0, 0.8888], ["Ga", "2b", 0.5, 0, 0.5505]], "relaxed_in": "r²SCAN", "before_relaxation": {"source": "a calculated one from the Alexandria database", "space_group": "Amm2", "cell": {"a": 5.094, "b": 3.222, "c": 15.768}, "sites": [["Mg", "2a", 0, 0, 0], ["Mg", "2a", 0, 0, 0.3292], ["Mg", "2a", 0, 0, 0.6607], ["Mg", "2b", 0.5, 0, 0.207], ["Mg", "2b", 0.5, 0, 0.8875], ["Ga", "2b", 0.5, 0, 0.5477]]}}, "notes_on_the_results": {"notes": ["Another structure of this formula, one from the Materials Project in space group Cm, lies 2 meV per atom below the crystal, which counts as a tie, and has nearly the same volume.", "No moments survive from a start with parallel spins."]}, "run_times": {"relaxation_and_ground_state": ["The learned potential PET-MAD, first guess at the structure, which DFT may not use (6 atoms): 14 s on 4 vCPUs (AMD EPYC).", "r²SCAN single point, 4 runs (6 atoms): from 8 s (288 k-points, light settings) to 18 s (864 k-points) on 4 vCPUs (AMD EPYC), summing to 51 s.", "r²SCAN relaxation (6 atoms, 336 k-points, 7 steps): 20 s on 4 vCPUs (AMD EPYC).", "r²SCAN relaxation (6 atoms, 864 k-points, 5 steps): 13 s on 16 vCPUs (AMD EPYC).", "r²SCAN single point with band energies (6 atoms, 360 k-points, bands at 291 k-points): 8 s on 16 vCPUs (AMD EPYC).", "Together these used 11 vCPU-minutes."]}}